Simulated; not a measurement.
{"formula": "MgTiN2", "space_group": "Pnma", "property": "lattice thermal conductivity", "of": {"temperature_K": 300}, "method": {"name": "the phonons' Boltzmann equation with three-phonon, four-phonon and isotope scattering, and wave-like tunnelling between branches, on forces from r²SCAN", "program": "The DFT code, phono3py 4.13 and FourPhonon 1.3, with our own scripts for the force constants", "known_error": "In our test of r²SCAN near 300 K on 44 crystals that are bonded in three dimensions, it lay typically 13% above single crystals' measured values and 50% above polycrystals', and one in ten was off by a factor of 2."}, "notes": ["The crystal is taken as perfectly ordered, and any mixing of its elements on one kind of site, as in a solid solution, would usually lower the conductivity, and greatly if their masses differ widely.", "The conductivity is a mean over directions, for the perfect lattice as it is at 0 K, whether or not that survives to this temperature.", "The force constants were fitted to the forces in 86 randomly displaced supercells, with Born charges found by perturbation theory with r²SCAN.", "The strongest bonds set the cubic forces' share, which says little of a loosely held atom.", "The carriers' medians are weighted by the heat that each mode carries, and that of the free path needn't be the product of the other two. These medians follow whichever modes still carry the heat, so more scattering can raise them.", "The carriers' speed along a direction is only its part that way, and the figures that name no direction are of the mean.", "Branches are counted from the lowest at each wavevector.", "The phonons' mesh has 539 wavevectors, and a listed mode's share of the heat is that of all its equivalent wavevectors together. The modes nearest Γ also stand for the longer waves that the mesh misses, so their shares, and those of the lowest frequencies, depend on the mesh.", "Tunnelling between branches is in the conductivity, and is left out of the shares of the heat and of the medians.", "The grains' walls are taken to scatter every phonon. The values by axis within one grain have the bulk crystal's tunnelling.", "An element's sites are numbered in the order in which the structure lists them.", "Wavevectors q are in the reciprocal axes of the conventional cell."], "structure": {"cell": {"a": 6.073, "b": 4.258, "c": 7.077}, "sites": [["Mg", "4c", 0.0839, 0.25, 0.1198], ["Ti", "4c", 0.0772, 0.25, 0.6282], ["N", "4c", 0.4031, 0.25, 0.64], ["N", "4c", 0.4294, 0.25, 0.1117]], "relaxed_in": "r²SCAN", "starting_structure": "a calculated one from the Materials Project"}, "values": {"conductivity_W_per_m_K": 21, "conductivity_by_axis_W_per_m_K": {"a": 14, "b": 36, "c": 14}, "isotopically_pure_conductivity_W_per_m_K": 21, "conductivity_in_100_nm_grains_W_per_m_K": 11, "conductivity_by_axis_within_one_100_nm_grain_W_per_m_K": {"a": 7.5, "b": 20, "c": 7.2}, "frequency_below_which_heat_is_carried_in_100_nm_grains_cm-1": {"50%": 153, "90%": 331}, "percent_of_heat_by_the_lowest_three_branches_in_100_nm_grains": 50, "lattice_thermal_diffusivity_mm2_per_s": 8.3, "isochoric_heat_capacity_MJ_per_m3_K": 2.55, "heat_carriers": {"median_free_path_nm": 87, "median_speed_km_per_s": 4.9, "median_lifetime_ps": 19, "percent_of_heat_capacity_that_carries_half_the_heat": 0.8}, "heat_carriers_along_the_best_direction": {"median_speed_km_per_s": 5.0, "median_lifetime_ps": 14, "percent_of_heat_capacity_that_carries_half_the_heat": 0.52}, "heat_carriers_along_the_worst_direction": {"median_speed_km_per_s": 3.6, "median_lifetime_ps": 21, "percent_of_heat_capacity_that_carries_half_the_heat": 0.27}, "frequency_below_which_heat_is_carried_cm-1": {"50%": 91, "90%": 276}, "percent_of_heat_by_frequency_cm-1": {"0 to 50": 18, "50 to 100": 39, "100 to 150": 14, "150 to 200": 9, "200 to 250": 8, "250 to 300": 5, "300 to 350": 3, "over 350": 4}, "percent_of_heat_by_branch": {"1": 36, "2": 23, "3": 13, "4": 2, "5": 3, "6": 5, "7 to 48": 19}, "modes_that_carry_the_most_heat": [{"branch": 2, "at": "q = (0, 1/11, 0)", "equivalent_wavevectors": 2, "frequency_cm-1": 46, "speed_km_per_s": 6.3, "lifetime_ps": 140, "percent_of_heat": 4.4}, {"branch": 1, "at": "q = (0, 1/11, 0)", "equivalent_wavevectors": 2, "frequency_cm-1": 44, "speed_km_per_s": 6.1, "lifetime_ps": 140, "percent_of_heat": 4.1}, {"branch": 1, "at": "q = (1/7, 1/11, 1/7)", "equivalent_wavevectors": 8, "frequency_cm-1": 57, "speed_km_per_s": 5.5, "lifetime_ps": 54, "percent_of_heat": 3.8}, {"branch": 2, "at": "q = (0, 1/11, 1/7)", "equivalent_wavevectors": 4, "frequency_cm-1": 50, "speed_km_per_s": 5.7, "lifetime_ps": 83, "percent_of_heat": 3.4}, {"branch": 1, "at": "q = (1/7, 1/11, 0)", "equivalent_wavevectors": 4, "frequency_cm-1": 54, "speed_km_per_s": 5.7, "lifetime_ps": 75, "percent_of_heat": 3.4}, {"branch": 1, "at": "q = (1/7, 0, 0)", "equivalent_wavevectors": 2, "frequency_cm-1": 28, "speed_km_per_s": 3.5, "lifetime_ps": 190, "percent_of_heat": 2.0}, {"branch": 3, "at": "q = (0, 0, 1/7)", "equivalent_wavevectors": 2, "frequency_cm-1": 55, "speed_km_per_s": 8.1, "lifetime_ps": 42, "percent_of_heat": 1.9}, {"branch": 1, "at": "q = (0, 0, 1/7)", "equivalent_wavevectors": 2, "frequency_cm-1": 24, "speed_km_per_s": 3.6, "lifetime_ps": 210, "percent_of_heat": 1.9}], "heat_capacity_weighted_anharmonic_linewidth_percent_of_frequency": 1.8, "cubic_forces_at_classical_thermal_displacements_percent_of_harmonic": 13, "four_phonon_percent_of_heat_carrying_phonons_scattering": 10, "tunnelling_percent_of_conductivity": 3}, "ground_state": {"method": "r²SCAN", "program": "dft", "energy_above_hull_meV_per_atom": 36, "magnetic_order": "none"}, "notes_on_the_results": {"notes": ["The conductivity would be 17% higher without four-phonon scattering, and 2% lower in the relaxation-time approximation.", "Our own correction for the longest sound waves, which phono3py's mesh samples poorly, gives 14% of the conductivity.", "Tunnelling isn't calculated again for the mean values without four-phonon scattering, with one isotope of each element and in grains, but is held at 0.69 W/(m K).", "By the fitted force constants, the lowest optical mode at Γ is 132 cm⁻¹, moving the atoms mostly along b, with 51% of its kinetic energy on N (39% on N2 and 12% on N1) and 45% on Ti; and the lowest mode of the waves that double the cell, at q = (1/2, 0, 0), is 89 cm⁻¹, moving the atoms mostly along c, with 43% of its kinetic energy on Ti, 30% on N (15% on N2 and 15% on N1) and 27% on Mg.", "A separate calculation of its harmonic spectrum, by frozen waves, found no imaginary mode at its own wavevectors.", "The remaining notes are on the crystal's structure and ground state.", "The crystal lies 36 meV per atom above another structure of this formula, one from the Materials Project in space group R-3m.", "At its size, the gap in r²SCAN is typically 20 to 40% too narrow, by our tests, and can be under half the real one."]}, "run_times": {"this_property": ["Drawing of randomly displaced supercells: 2 s on 4 vCPUs (AMD EPYC).", "r²SCAN single point, 90 runs: from 10 s (64 atoms, 2×2×2 k-mesh) to 59 s (80 atoms, 3×3×3 k-mesh) on 16 vCPUs (AMD EPYC), summing to 28 min.", "r²SCAN DFPT permittivity and Born charges with their ground state (16 atoms, 120 k-points, 616-point k-mesh for the density and further k-points of its own for the field's response): 98 s on 16 vCPUs (AMD EPYC).", "phono3py and FourPhonon, phonon Boltzmann transport with three-phonon scattering and randomly sampled four-phonon processes, after a fit of force constants to given forces (16 atoms, 539 three-phonon q-points): 2.9 min on 16 vCPUs (Intel Xeon).", "Together these used 8.6 vCPU-hours."]}}